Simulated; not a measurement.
{"material": "amorphous Si₅₅Ge₁₉Nb₁₅Ga₁₁ oxide", "nominal_atomic_percent": {"Ga": 3.64, "Ge": 6.29, "Nb": 4.97, "O": 66.89, "Si": 18.21}, "how_its_cells_were_made": "The learned potential PET-MAD-S 1.6 cooled 6 melts of about 98 atoms (starting temperature 3600 to 4300 K) at 80 to 95 K/ps, with its pressure corrected to DFT's, to 45% of their starting temperature, and then to 300 K in a few ps. VASP, in r²SCAN+rVV10 without spin, then relaxed each glass's atoms and volume at 0 K. Springs kept the hot anions from pairing. So fast a quench leaves more disorder than a real glass has, and the composition may really crystallise or unmix.", "cell": "Number 5 of 6. One cell's values scatter about the glass's.", "atoms_in_the_cell": {"Ga": 4, "Ge": 6, "Nb": 4, "O": 64, "Si": 18}, "structure": {"method": "A learned potential's quench, last relaxed in r²SCAN+rVV10 by our DFT code.", "cubic_cell_side_angstrom": 11.18, "positions_angstrom": {"Ga": [[0.75, 7.34, 4.06], [10.9, 4.45, 2.59], [10.43, 8.73, 2.02], [4.91, 5.69, 7.83]], "Ge": [[7.57, 1.45, 3.66], [3.64, 7.54, 5.49], [1.75, 10.39, 2.2], [10.05, 1.92, 5.48], [4.43, 9.17, 2.92], [0.24, 9.49, 7.58]], "Nb": [[9.03, 8.45, 5.59], [3.73, 2.22, 8.18], [6.94, 0.98, 9.91], [4.88, 0.12, 5.63]], "O": [[10.62, 6.15, 9.22], [5.96, 10.46, 6.9], [10.29, 10.0, 8.83], [8.41, 7.41, 9.45], [9.5, 11.05, 0.04], [1.94, 1.26, 4.97], [3.49, 0.22, 7.29], [10.3, 8.21, 3.85], [6.67, 5.62, 8.29], [2.14, 0.86, 1.94], [5.55, 1.5, 8.77], [0.42, 5.25, 1.11], [8.45, 2.25, 4.92], [1.81, 9.26, 8.36], [0.04, 1.15, 9.56], [0.26, 10.08, 1.41], [4.26, 10.51, 4.06], [10.86, 3.61, 8.65], [10.66, 0.59, 4.53], [1.95, 7.28, 5.35], [7.78, 6.93, 1.98], [6.82, 10.29, 9.43], [8.63, 1.02, 9.11], [8.59, 0.5, 2.59], [6.33, 8.13, 8.0], [3.18, 9.47, 1.75], [6.94, 0.08, 0.55], [0.47, 2.82, 2.79], [1.8, 2.24, 7.85], [1.8, 5.06, 9.12], [2.0, 6.96, 10.93], [8.56, 9.3, 1.71], [10.51, 7.53, 0.24], [3.84, 6.71, 8.92], [8.86, 5.53, 0.03], [10.41, 1.54, 7.14], [9.12, 4.68, 2.54], [10.75, 3.48, 5.31], [6.68, 2.49, 2.63], [3.39, 2.37, 10.0], [6.38, 0.64, 4.66], [0.46, 5.4, 6.86], [4.21, 2.05, 5.76], [4.35, 9.6, 8.86], [7.66, 8.47, 4.14], [8.73, 10.02, 6.18], [3.69, 9.14, 6.32], [3.74, 4.93, 10.82], [4.27, 7.73, 3.86], [0.89, 10.67, 6.47], [0.95, 7.6, 2.18], [7.12, 2.53, 11.06], [0.43, 5.47, 4.12], [8.32, 7.11, 6.76], [1.43, 10.05, 3.93], [5.99, 9.0, 2.14], [4.28, 3.89, 7.86], [10.78, 8.26, 6.56], [4.8, 2.91, 0.95], [2.21, 3.24, 0.92], [3.12, 2.83, 3.34], [6.73, 4.7, 1.31], [4.59, 6.29, 6.15], [2.2, 3.89, 5.52]], "Si": [[0.35, 5.07, 8.44], [7.41, 8.36, 2.58], [2.86, 5.98, 9.94], [9.55, 6.66, 10.31], [7.47, 7.0, 8.15], [0.23, 2.14, 8.28], [0.93, 0.02, 4.97], [3.55, 3.4, 0.08], [3.2, 9.82, 7.75], [9.93, 0.17, 9.67], [5.89, 9.62, 8.33], [0.78, 6.75, 0.79], [8.15, 5.43, 1.49], [2.89, 2.56, 4.91], [1.93, 2.42, 2.27], [6.37, 3.14, 1.19], [8.36, 10.91, 1.18], [0.72, 4.58, 5.49]]}}, "density": {"method": "The volume that VASP's r²SCAN+rVV10 gave after the learned potential's quench.", "known_error": "It was 4% from the measured density (root mean square) in 45 oxide glasses and dense films.", "g_per_cm3": 3.11}, "thermal_conductivity": {"method": "Calculated by the harmonic theory of Allen and Feldman, in r²SCAN+rVV10 without spin, by our plane-wave PAW DFT code. That relaxed the cell's atoms again at its volume, to 0.003 eV/Å, and found its force constants by perturbation theory, at 500 eV and Γ. They were interpolated to 4×4×4 wavevectors, with the long-ranged forces of the Born charges. A mode's diffusivity sums its couplings to the others by the heat flux, and we gave that sum's delta function a Gaussian's standard deviation of 1.4 meV, which is four spacings of the lower half of the modes. The modes have Bose–Einstein statistics, and the structure is frozen at every temperature. Anharmonicity, the long free paths of sound waves, any electrons' heat and a film's interfaces are left out.", "known_error": "It usually reads low, and it failed its check on films. For about 55 bulk oxide glasses at room temperature, it gave a median 0.8 of the measured value, and 0.65 to 1.1 for eight in ten. About a quarter of those were measured as diffusivities, which we multiplied by our own heat capacities. For 19 oxide and nitride films the median was 0.8 too, but that range was 0.5 to 1.6, and it predicted the changes between one laboratory's films no better than assuming none. In–Zn and In–Ga–Zn oxides read 0.45 to 0.75, and no oxide of Hf or Zr could be checked. Other temperatures are nearly unchecked, and the cold values can be much lower still, as Si₃N₄'s was at 100 K.", "at_300_k_w_per_m_k": 0.711, "along_x_y_and_z_at_300_k_w_per_m_k": [0.769, 0.63, 0.734], "by_temperature_w_per_m_k": {"100 K": 0.405, "150 K": 0.531, "200 K": 0.612, "250 K": 0.669, "300 K": 0.711, "400 K": 0.77, "500 K": 0.807, "600 K": 0.831}}, "dielectric_response": {"method": "Perturbation theory in r²SCAN+rVV10 by our DFT code, on a shifted 2×2×2 mesh, with the ions' part from the harmonic modes at Γ. One soft mode can dominate that part in a cell.", "known_error": "These weren't themselves checked against measurements. In 356 oxide cells both constants were a median 2% above those of a method in VASP, whose static constant erred by about 25% against measured oxides. That one was 1.6 to 1.8 times too high for five of nine films with much La or Zr, and only 0.4 to 0.6 of the four highest measured constants, those of Nb₂O₅, SrTa₂O₆, LaLuO₃ and a bismuth borate.", "electronic_dielectric_constant": 2.63, "static_dielectric_constant": 6.11, "mean_born_charges_e": {"Ga": 2.89, "Ge": 3.36, "Nb": 4.87, "O": -1.75, "Si": 3.37}}, "run_times": ["r²SCAN+rVV10 relaxation, perturbation theory with a field and Allen–Feldman sums in our DFT code (96 atoms): 411 s on 16 vCPUs (AMD EPYC)."]}